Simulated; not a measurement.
{"formula": "Fe5As", "space_group": "Cmmm", "property": "plasma frequency and Fermi velocity", "method": {"name": "r²SCAN", "program": "The DFT code and BoltzTraP2 26.3.1", "known_error": "In our tests on 28 metals, its plasma frequencies missed the measured ones by 13% in the median and were mostly too high, most of all in the magnets Fe and FeSn, at 1.7 and 2.6 times the measured."}, "notes": ["BoltzTraP2 interpolated the bands from 1156 irreducible k-points. The sums over the Fermi surface are at 300 K, without spin–orbit coupling. The plasma frequency is Drude's, unscreened. All electrons are taken to have one mean free path λ, which isn't calculated. Correlations that make electrons heavier are left out.", "These are the figures of the magnetic order that is given, and can change much with that order.", "The remaining notes are on the crystal's structure and ground state.", "r²SCAN puts the magnetic metals Cr, Fe and Co too low in energy beside many of their compounds, so one that has been made can seem unstable, most of all where that element is among its competing phases.", "r²SCAN can give a metal moments that are too large, or that the real one lacks, and can choose the wrong order."], "structure": {"cell": {"a": 3.179, "b": 11.742, "c": 3.953}, "sites": [["Fe", "2a", 0, 0, 0], ["Fe", "4i", 0, 0.3336, 0], ["Fe", "4j", 0, 0.1684, 0.5], ["As", "2c", 0.5, 0, 0.5]], "relaxed_in": "r²SCAN", "starting_structure": "a calculated one from the Alexandria database"}, "values": {"plasma_frequency_eV": 4.85, "rms_fermi_velocity_1e5_m_per_s": 4.11, "resistivity_times_mean_free_path_1e-16_ohm_m2": 10.6, "lowest_plasma_frequency_eV": 4.42, "highest_plasma_frequency_eV": 5.21, "resistivity_times_mean_free_path_along_best_axis_1e-16_ohm_m2": 8.68, "resistivity_times_mean_free_path_along_worst_axis_1e-16_ohm_m2": 13.6, "spin_polarisation_of_current_percent": 56}, "ground_state": {"method": "r²SCAN", "program": "dft", "energy_above_hull_meV_per_atom": 40, "magnetic_order": "ferromagnetic"}, "notes_on_the_results": {"notes": ["The plasma frequency is 5.21 eV along a, 4.89 along c and 4.42 along b, with a root mean square of 4.85.", "The resistivity times λ is 8.68 × 10⁻¹⁶ Ω m² along a, 10.8 along c and 13.6 along b, with a harmonic mean of 10.6.", "The mean plasma frequency is 4.29 eV for the majority spin and 2.27 eV for the minority spin, which add in squares. In these sums the two spins have 0.18 and 0.48 states per eV and atom, with root-mean-square velocities of 6.97 and 2.25 × 10⁵ m/s. With one relaxation time, the current's spin polarisation is 56%, in favour of the majority spin."]}, "run_times": {"this_property": ["r²SCAN single point with band energies, 6 runs (6 atoms, 1,536 k-points, spin-polarised): from 11 s (bands at 170 k-points) to 20 s (bands at 578 k-points) on 16 vCPUs (AMD EPYC), summing to 1.7 min.", "BoltzTraP2, band interpolation and Boltzmann transport, 3 runs (6 atoms): from 25 s (9 bands, 170 irreducible k-points) to 34 s (10 bands, 1,156 irreducible k-points) on 4 vCPUs (AMD EPYC), summing to 85 s.", "Together these used 32 vCPU-minutes."]}}